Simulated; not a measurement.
{"formula": "RhPtCuZn", "space_group": "F-43m", "property": "optical response and colour of a metal", "method": {"name": "r²SCAN", "program": "dft", "known_error": "In our tests on 21 metals, its reflectance near 633 nm missed the measured one by 4 percentage points in the median, but by 19 to 28 in copper, TiN and AuAl₂, and in an earlier test by 38 in VN."}, "notes": ["The spectrum is that of independent particles, without local fields or spin–orbit coupling. The free electrons' damping isn't calculated, but taken as 0.1 eV. The transitions between bands are smeared by 0.1 eV, and their lifetimes, which would smooth peaks and dips, are left out.", "A reflectance is a flat surface's at normal incidence, and the colour is that of its mirror reflection in daylight. They and ε are means over polarisations. The film is free-standing and has that mean ε, and the sunlight is AM1.5G. The sphere is far smaller than the wavelength, and a value for a range is a mean over photon energy. The dip is the lowest clear local minimum from 390 to 750 nm, and its place is only rough.", "r²SCAN puts the filled d bands of Cu too high, so any transitions from them begin too low, in a true metal by some tenths of an eV.", "The lowest plasmon is taken as the first energy at which ε₁ rises through zero with an ε₂ under 2, or under 5 if that zero is sharp. The strongest peak of energy loss can lie far higher. Over 8 eV ε₁ often grazes zero, so the plasmon can be many eV wide, and another zero could have counted. Its energy hasn't been tested against measurement."], "structure": {"cell": {"a": 5.978}, "sites": [["Rh", "4a", 0, 0, 0], ["Pt", "4b", 0.5, 0.5, 0.5], ["Cu", "4c", 0.25, 0.25, 0.25], ["Zn", "4d", 0.75, 0.75, 0.75]], "relaxed_in": "r²SCAN", "starting_structure": "a calculated one from the Alexandria database"}, "values": {"unscreened_plasma_energy_of_free_electrons_eV": 6.07, "lowest_plasmon_eV": 17.83, "interband_onset_eV": null, "reflectance_percent": {"450 nm": 56, "550 nm": 57, "633 nm": 58, "650 nm": 58}, "permittivity_at_633_nm": {"ε1": -3.9, "ε2": 20}, "dip_in_reflectance": {"wavelength_nm": 480, "reflectance_percent": 53}, "interband_ε2": {"0.5 eV": 39, "0.75 eV": 29, "1 eV": 22, "1.25 eV": 22, "1.5 eV": 23, "2 eV": 20, "3 eV": 13, "5 eV": 5.4}, "plasmonic_quality_−ε1/ε2_at_633_nm": 0.19, "colour_CIELAB": {"L*": 80, "a*": 1, "b*": 1, "C*": 2}, "sunlight_absorbed_by_an_opaque_piece_percent": 37, "daylight_through_a_10_nm_film_percent": 24, "absorption_of_a_small_sphere_in_water_um2_per_um3": {"400 to 700 nm": 16, "700 to 1350 nm": 5.6}, "mean_interband_ε2_from_800_to_2500_nm": 25}, "ground_state": {"method": "r²SCAN", "program": "dft", "energy_above_hull_meV_per_atom": 64, "magnetic_order": "none"}, "notes_on_the_results": {"notes": ["The mean ε₁ first rises through zero at 5.12 eV, but with an ε₂ of 5.4 that is too damped to count as a plasmon. The lowest zero that is sharp, or has little loss, is the plasmon at 17.83 eV.", "The mean ε₂ of the transitions between bands is already over 1 at 0.3 eV, the lowest energy that is looked at, so no onset is given. A clear window, in which it stays under 1 just above the plasmon, is looked for only where the plasmon lies under 5 eV.", "The absorption of a small sphere of it in water has no strong, clear peak between 0.5 and 5 eV, but rises to 75 μm² per μm³ by 5 eV. The sphere's plasmon needs ε₁ near −3.5 and a small ε₂."]}, "run_times": {"this_property": ["r²SCAN single point with independent-particle optics (4 atoms, 10×10×10 k-mesh, 62 bands, k·p interpolation between the k-points): 51 s on 4 vCPUs (Intel Xeon)."]}}